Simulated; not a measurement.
{"fragment": "Al(Me-amd)Cl", "formula": "AlC4H9N2Cl", "abbreviations": {"Me-amd": "N,N'-dimethylacetamidinate, C4H9N2"}, "face": "IrAl(110)", "about": "Part of a network of reactions for the thermal atomic layer deposition of IrAl on itself. The slab was cut from the crystal at rev-vdW-DF2's lattice (a = 3.006 Å), and is 6.5 Å thick, with its lowest 50% of atoms held and Al and Ir outermost. In rev-vdW-DF2 it had the lowest surface energy, by only 1 to 3%, of 8 endings of 5 low-index faces that aren't polar, each in its smallest cell, at chemical potentials midway between those of the film's equilibria with its two neighbouring solids. In rev-vdW-DF2's tests of this slab with Cl, CO and an adatom, a finer k-mesh than the energies' moved an energy of adsorption by up to 0.04 eV (2.2%), a wider cell (where the site was the same) by 0.02 eV (1.0%), and more held layers by 0.08 eV (4.1%), where the percentages are of those energies' mean size.", "method": "Plane-wave PAW DFT. rev-vdW-DF2 made the structures and vibrations, from starts that learned potentials proposed, and r²SCAN+rVV10, optB88-vdW and RPBE are single points on those structures. optB88-vdW is close kin to rev-vdW-DF2, so their agreement shows little, and RPBE has no dispersion, so it binds large fragments too weakly. A star marks what is adsorbed. Each fragment is alone in its cell on a clean face, where a film that grows is crowded and rough. Energies are electronic, with no zero-point energy unless they say so. The slab is Al32Ir32, with its lowest 32 atoms held, in a cell of 1.02 nm² by 25 Å, with a dipole correction. Its k-mesh is 2×2 shifted for structures and 3×3 for energies, which are extrapolated from a Gaussian smearing of 0.2 eV. Each energy had a search for lower electronic states. rev-vdW-DF2's also tested for a magnet, and the other methods have spin only where it found one. Free molecules and solids were relaxed in rev-vdW-DF2 too, in cells and meshes of their own, and each method has one cutoff for them and the slab. Atoms count as bonded within 1.22 times the sum of their covalent radii plus 0.1 Å, and hollows of different stacking aren't told apart. Wavenumbers are with the slab held still, so by the reduced mass the stretch of a bond to one of its atoms is too low, by up to about half where that atom is much the lighter.", "search": "The learned potential PET-MAD relaxed 112 starts, which were made by docking it at random sites. It then tried 96 changes to the lowest. Another learned potential relaxed 144 more starts. DFT relaxed 5 of the proposed structures.", "known_errors": ["Against 9 binding energies of H, O and small molecules on Ru, Rh and Ir, derived from measurements, the mean absolute error was 0.33 eV (29% of the mean size) in rev-vdW-DF2, 0.49 (43%) in r²SCAN+rVV10, 0.33 (29%) in optB88-vdW and 0.29 (25%) in RPBE. In rev-vdW-DF2, all of them were too strong. RPBE's error is mostly that of NH₃ and two alkanes, which it binds too weakly or not at all. In rev-vdW-DF2, 7 differences between them of over 0.2 eV (0.61 on average) were 25% off, and 100% had the right sign. So rev-vdW-DF2 missed our pass mark (0.2 eV and 25%, with differences under 50% off and 85% right in sign). Trends between faces are barely tested. No measured case had a halogen, a precursor or a large ligand, or was on Mo or a compound.", "In all 26 whole reactions that were checked against tabulated enthalpies (of metal halides, carbonyls and RuO₄), all four methods put the way from the gaseous precursor to the film too far uphill, by a mean 1.6 to 1.9 eV a molecule (47% to 57% of the mean size). Their spread doesn't show this error, and how it's shared among the steps is unknown.", "A random 75 early fragments were searched again, about three times as hard and from another seed. In rev-vdW-DF2 that found a state over 0.1 eV lower (3% of a mean formation energy) in 6 of them, by at most 0.8 eV. The larger ones among them had had about 50 to 65 starts on PET-MAD, where later ones have 112."], "first_starts_that_became_something_else_on_PET-MAD": {"Al(Me-amd)* + Cl*": 4}, "formation_energy_eV": {"reaction": "Al(solid) + 4 CH4(g) + 2 NH3(g) + HCl(g) → Al(Me-amd)Cl* + 7 H2(g)", "rev-vdW-DF2": -0.06, "r²SCAN+rVV10": 0.13, "optB88-vdW": -0.31, "RPBE": 2.47, "range": "2.78 eV, 374% of their mean size (0.44 eV without RPBE)", "signs": "differ"}, "in_rev-vdW-DF2": {"bonded": "Al to 2 Al and 2 Ir; N to 1 Ir; N to 1 Al", "bonds_to_the_slab_Å": {"Al1–Ir(s)": [2.46, 2.54], "Al1–Al(s)": [2.69, 3.02], "N6–Ir(s)": [2.17], "N12–Al(s)": [2.06]}, "own_bonds_Å": {"C2–N6": 1.47, "N6–C7": 1.31, "C7–C8": 1.51, "Al1–N12": 2.02, "C7–N12": 1.41, "N12–C13": 1.5, "Al1–Cl17": 2.15}, "bader_charge_e": 0.53, "bader_charges_e": {"Al1": 2.12, "C2": 0.29, "N6": -1.09, "C7": 0.95, "C8": 0.01, "N12": -1.45, "C13": 0.26, "Cl17": -0.83}, "work_function_eV": {"clean": 5.22, "with_it": 4.27}, "d_band_centre_of_the_bonded_atoms_when_clean_eV": -1.69, "largest_move_of_a_slab_atom_Å": 0.18, "poses_and_their_eV_above_it_on_the_structures_mesh": [["Al to 2 Al and 2 Ir; N to 1 Ir; N to 1 Al", 0.0], ["Al to 2 Al and 2 Ir; N to 1 Al (×2)", 0.09], ["Al to 1 Al and 1 Ir; N to 1 Ir", 0.13], ["Al to 2 Al and 1 Ir; N to 1 Al (×2); C to 1 Ir", 0.14], ["Al to 1 Al and 1 Ir; N to 1 Ir; C to 1 Ir; N to 1 Al", 0.21]], "structure_Å": "Al1 0.00 0.00 1.81; C2 -5.13 0.39 2.72; H3 -4.99 0.24 3.79; H4 -5.52 -0.53 2.26; H5 -5.87 1.18 2.57; N6 -3.89 0.79 2.03; C7 -2.78 0.78 2.72; C8 -2.71 0.31 4.15; H9 -3.14 -0.69 4.24; H10 -1.67 0.26 4.48; H11 -3.26 0.98 4.84; N12 -1.57 1.23 2.14; C13 -1.09 2.42 2.90; H14 -0.99 2.20 3.97; H15 -1.78 3.27 2.76; H16 -0.10 2.71 2.52; Cl17 0.88 -0.46 3.72; Al(s) -1.57 1.32 0.08; Al(s) 1.97 -1.31 -0.06; Ir(s) -0.67 -1.27 -0.19; Ir(s) 1.07 1.17 -0.17; Ir(s) -4.18 1.20 -0.08"}, "run_times": ["a search for a fragment's poses with the learned potential PET-MAD (81 atoms): 461 s on 16 vCPUs (AMD EPYC).", "relaxations with a learned potential, and not DFT (81 atoms): 19 s on one shared H100.", "rev-vdW-DF2 relaxation of a slab, 6 runs (64 to 81 atoms): 18 to 213 s each on 16 vCPUs (AMD EPYC).", "rev-vdW-DF2 single point on a slab, with a search for lower electronic states, 4 runs (64 to 81 atoms): 13 to 536 s each on 16 vCPUs (AMD EPYC, Intel Xeon).", "r²SCAN+rVV10 single point on a slab, with a search for lower electronic states, 2 runs (64 to 81 atoms): 79 to 404 s each on 16 vCPUs (AMD EPYC, Intel Xeon).", "optB88-vdW single point on a slab, with a search for lower electronic states, 2 runs (64 to 81 atoms): 30 to 36 s each on 16 vCPUs (AMD EPYC).", "RPBE single point on a slab, with a search for lower electronic states, 2 runs (64 to 81 atoms): 19 to 68 s each on 16 vCPUs (AMD EPYC, Intel Xeon).", "rev-vdW-DF2 force constants of an adsorbate by finite differences in the DFT code, 3 runs (81 atoms): 391 to 716 s each on 16 vCPUs (AMD EPYC, Intel Xeon)."]}